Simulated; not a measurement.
{"formula": "C2H8INS", "space_group": "P2_1/c", "property": "Bader charges", "method": {"name": "r²SCAN+rVV10, with Bader's analysis of the density", "program": "our DFT code", "known_error": "In our tests on over 100 crystals, our DFT code's and VASP's mean charges of an element differed by 0.01 e in the median, and by about 0.3 e at most, in perchlorates, where our DFT code's match a calculation with all the electrons."}, "notes": ["Sites are numbered by element in the order of the structure's list, and are given only where an element's atoms differ by 0.05 e or more.", "A Bader charge is not an oxidation state: in a salt it's usually smaller, and in an alloy it also counts how the atoms share the space.", "Our own script averages the atoms' charges, and gives any maximum of the density on a bond between two like atoms of a non-metal or metalloid to those atoms.", "The values leave out spin–orbit coupling.", "The remaining notes are on the crystal's structure and ground state.", "In a crystal of molecules, the gap in r²SCAN+rVV10 was typically 35 to 45% narrower than by G₀W₀ in our tests.", "With spin–orbit coupling a gap in r²SCAN+rVV10 is usually too narrow, so it needn't be nearer the real one than the gap without."], "values": {"mean_charges_e": {"C": 0.1, "H": 0.21, "N": -1.13, "S": -0.06, "I": -0.69}, "charges_of_unlike_sites_e": {"C1": -0.1, "C2": 0.3, "H1": 0.09, "H2": 0.08, "H3": 0.07, "H4": 0.08, "H5": -0.01, "H6": 0.46, "H7": 0.46, "H8": 0.46}, "mean_basin_volumes_Å3": {"C": 8.6, "H": 5.1, "N": 12.5, "S": 29.2, "I": 53.4}}, "structure": {"cell": {"a": 7.798, "b": 9.094, "c": 8.923, "beta": 103.04}, "sites": [["C", "4e", 0.1267, 0.1804, 0.2887], ["C", "4e", 0.1642, 0.0692, 0.1748], ["H", "4e", -0.0155, 0.1857, 0.2776], ["H", "4e", 0.1166, 0.5391, 0.6985], ["H", "4e", 0.104, 0.1003, 0.0566], ["H", "4e", 0.1874, 0.1487, 0.4069], ["H", "4e", 0.3659, 0.1541, 0.831], ["H", "4e", 0.3748, 0.5373, 0.6187], ["H", "4e", 0.4126, 0.144, 0.1457], ["H", "4e", 0.4232, 0.0336, 0.2964], ["N", "4e", 0.3564, 0.0529, 0.1847], ["S", "4e", 0.1972, 0.1343, 0.7523], ["I", "4e", 0.3495, 0.72, 0.9799]], "relaxed_in": "r²SCAN+rVV10", "starting_structure": "a measured one from the Crystallography Open Database"}, "ground_state": {"method": "r²SCAN+rVV10", "program": "our DFT code", "energy_above_hull_meV_per_atom": 73, "magnetic_order": "none"}, "run_times": {"this_property": ["Our DFT code, r²SCAN+rVV10 single point with Bader charges (52 atoms, 60 k-points): 33 s on 16 vCPUs (Intel Xeon)."]}}